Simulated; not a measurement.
{"formula": "Ca2ZnSnO5", "space_group": "Cmc2_1", "property": "effective masses", "method": {"name": "r²SCAN without spin–orbit coupling or phonons, as the bare bands' conductivity masses, averaged over each edge's carriers at 300 K", "program": "The DFT code and BoltzTraP2 26.3.1", "known_error": "We have no test on bands as narrow as its holes', whose masses depend strongly on the functional, and whose real carriers often hop as small polarons, while in our tests the electrons' masses of 12 semiconductors were 8% off HSE06's."}, "notes": ["A carrier's mass is the harmonic mean over directions.", "The distance to the next band is the least at one k-point, among the states within 0.1 eV of the edge.", "The remaining notes are on the crystal's structure and ground state.", "The gap in r²SCAN is typically 20 to 30% too narrow, by our tests."], "structure": {"cell": {"a": 3.209, "b": 13.548, "c": 10.451}, "sites": [["Ca", "4a", 0, 0.1138, 0], ["Ca", "4a", 0, 0.1216, 0.4506], ["Zn", "4a", 0, 0.4904, 0.2413], ["Sn", "4a", 0, 0.228, 0.7044], ["O", "4a", 0, 0.0773, 0.681], ["O", "4a", 0, 0.2747, 0.3356], ["O", "4a", 0, 0.2796, 0.0681], ["O", "4a", 0, 0.3748, 0.6699], ["O", "4a", 0, 0.4977, 0.9277]], "relaxed_in": "r²SCAN", "starting_structure": "a calculated one from the Alexandria database"}, "values": {"electron_mass_mₑ": 0.34, "electron_masses_by_direction_mₑ": {"along a": 0.3, "along b": 0.35, "along c": 0.37}, "electron_density_of_states_mass_mₑ": 0.33, "effective_density_of_conduction_states_at_300_K_per_cm3": 4.8e+18, "conduction_bottom_at": "Γ", "distance_to_the_next_conduction_band_eV": 1.26, "hole_mass_mₑ": 3.4, "hole_masses_by_direction_mₑ": {"along a": 1.6, "along c": 4.6, "along b": 18}, "hole_density_of_states_mass_mₑ": 5.1, "effective_density_of_valence_states_at_300_K_per_cm3": 2.9e+20, "valence_top_at": "Γ", "distance_to_the_next_valence_band_eV": 0.0}, "ground_state": {"method": "r²SCAN", "program": "dft", "energy_above_hull_meV_per_atom": 79, "magnetic_order": "none"}, "run_times": {"this_property": ["r²SCAN single point with band energies, 6 runs (18 atoms, 81 k-points): from 13 s (bands at 54 k-points) to 42 s (bands at 223 k-points) on 16 vCPUs (AMD EPYC), summing to 2.4 min.", "BoltzTraP2, band interpolation and Boltzmann transport (18 atoms, 5 bands, 445 irreducible k-points): 15 s on 4 vCPUs (AMD EPYC).", "Together these used 39 vCPU-minutes."]}}